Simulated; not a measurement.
{"formula": "La2IrZn5", "space_group": "Cmcm", "property": "plasma frequency and Fermi velocity", "method": {"name": "r²SCAN", "program": "The DFT code and BoltzTraP2 26.3.1", "known_error": "In our tests on 28 metals, its plasma frequencies missed the measured ones by 13% in the median and were mostly too high, most of all in the magnets Fe and FeSn, at 1.7 and 2.6 times the measured."}, "notes": ["BoltzTraP2 interpolated the bands from 2024 irreducible k-points. The sums over the Fermi surface are at 300 K, without spin–orbit coupling. The plasma frequency is Drude's, unscreened. All electrons are taken to have one mean free path λ, which isn't calculated. Correlations that make electrons heavier are left out."], "structure": {"cell": {"a": 4.317, "b": 16.395, "c": 9.034}, "sites": [["La", "4a", 0, 0, 0], ["La", "4c", 0, 0.1881, 0.25], ["Ir", "4c", 0, 0.5572, 0.25], ["Zn", "4c", 0, 0.4016, 0.25], ["Zn", "8f", 0, 0.1898, 0.6119], ["Zn", "8f", 0, 0.3483, 0.5143]], "relaxed_in": "r²SCAN", "starting_structure": "a calculated one from the Alexandria database"}, "values": {"plasma_frequency_eV": 3.09, "rms_fermi_velocity_1e5_m_per_s": 3.45, "resistivity_times_mean_free_path_1e-16_ohm_m2": 19.7, "lowest_plasma_frequency_eV": 2.38, "highest_plasma_frequency_eV": 3.58, "resistivity_times_mean_free_path_along_best_axis_1e-16_ohm_m2": 15.8, "resistivity_times_mean_free_path_along_worst_axis_1e-16_ohm_m2": 31.9}, "ground_state": {"method": "r²SCAN", "program": "dft", "energy_above_hull_meV_per_atom": 54, "magnetic_order": "none"}, "notes_on_the_results": {"notes": ["The plasma frequency is 3.58 eV along a, 3.18 along c and 2.38 along b, with a root mean square of 3.09. On their own k-mesh, these sums have 0.61 states per eV and atom at the Fermi level.", "The resistivity times λ is 15.8 × 10⁻¹⁶ Ω m² along a, 17.3 along c and 31.9 along b, with a harmonic mean of 19.7."]}, "run_times": {"this_property": ["r²SCAN single point with band energies, 10 runs (16 atoms, 160 k-points): from 14 s (bands at 64 k-points) to 77 s (bands at 1,012 k-points) on 16 vCPUs, summing to 6.5 min.", "BoltzTraP2, band interpolation and Boltzmann transport, 5 runs (16 atoms, 11 bands): from 3 s (64 irreducible k-points) to 22 s (2,024 irreducible k-points) on 4 vCPUs (Intel Xeon), summing to 38 s.", "Together these used 1.8 vCPU-hours."]}}